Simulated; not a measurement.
{"formula": "Sc3Re2Si4", "space_group": "C2/c", "property": "relaxed structure and formation energy", "method": {"name": "r²SCAN", "program": "our DFT code", "known_error": "On alloys and other crystals with few anions or none in our tests, it missed measured formation enthalpies by 0.05 eV per atom and volumes by 1.5% on average. Its competing phases and elements may have used any of our builds. Put on one zero, their energies agreed within 0.13 meV per atom in nine of ten, but about one magnetic run in fifty ended in another state."}, "notes": ["A learned potential took the relaxation's first steps, and DFT finished it. No distortion of lower symmetry was looked for, except any that an order of spins or orbitals brings, so the crystal may be unstable against one.", "The values with spin–orbit coupling rest on a further run, with no atom moved. All the others leave it out. In our tests on six compounds, our DFT code and VASP differed by 0.01 eV per atom on average in the coupling's effect on the formation energy.", "The hull is built from a list of measured and predicted phases of these elements, in the same method. Most of those were relaxed by a learned potential and then loosely by DFT, which in a few left the potential's cell as it was.", "In our tests the cohesive energies of 22 transition metals missed by 0.4 eV per atom on average, and a compound carries its elements' errors in proportion.", "The states at the Fermi level are averaged over about 0.1 eV.", "A label such as Sc1 counts that element's sites, in the structure's order.", "The formation energy is relative to hcp Sc (ferromagnetic in r²SCAN, unlike the real metal; the moments lower that metal by about 40 meV per Sc atom), hcp Re and diamond Si.", "Our list of phases has no other structure of this formula, so none was compared."], "structure": {"cell": {"a": 19.567, "b": 5.347, "c": 13.677, "beta": 125.41}, "sites": [["Sc", "8f", 0.0827, 0.1143, 0.1597], ["Sc", "8f", 0.1162, 0.136, 0.4535], ["Sc", "8f", 0.1648, 0.3721, 0.8619], ["Re", "8f", 0.0251, 0.3878, 0.9236], ["Re", "8f", 0.2358, 0.0922, 0.7173], ["Si", "4e", 0, 0.3907, 0.25], ["Si", "4e", 0, 0.8575, 0.25], ["Si", "8f", 0.116, 0.388, 0.6255], ["Si", "8f", 0.1741, 0.2758, 0.0725], ["Si", "8f", 0.2284, 0.1193, 0.3905]], "relaxed_in": "r²SCAN", "before_relaxation": {"source": "a calculated one from the Materials Project", "space_group": "C2/c", "cell": {"a": 19.593, "b": 5.358, "c": 13.693, "beta": 125.47}, "sites": [["Sc", "8f", 0.0824, 0.1146, 0.1591], ["Sc", "8f", 0.1164, 0.1353, 0.4534], ["Sc", "8f", 0.1647, 0.3719, 0.8617], ["Re", "8f", 0.0252, 0.3875, 0.9236], ["Re", "8f", 0.2356, 0.0915, 0.717], ["Si", "4e", 0, 0.3913, 0.25], ["Si", "4e", 0, 0.8574, 0.25], ["Si", "8f", 0.1159, 0.3874, 0.6252], ["Si", "8f", 0.1741, 0.2767, 0.0728], ["Si", "8f", 0.2284, 0.119, 0.39]]}}, "values": {"formation_energy_eV_per_atom": -0.754, "energy_above_hull_meV_per_atom": 0, "cohesive_energy_eV_per_atom": 5.85, "band_gap_eV": 0.0, "states_at_fermi_level_per_eV_per_atom": 0.43, "unenhanced_sommerfeld_coefficient_mJ_per_K2_per_mol_of_atoms": 1.02, "density_g_per_cm3": 7.06, "volume_Å3_per_atom": 16.2, "magnetic_order": "none", "formation_energy_with_spin_orbit_eV_per_atom": -0.741, "band_gap_with_spin_orbit_eV": 0.0, "states_at_fermi_level_with_spin_orbit_per_eV_per_atom": 0.41, "dimensions_of_bonding": 3, "is_polar": false, "nearest_neighbours_Å": {"Re–Si": 2.43, "Si–Si": 2.45, "Sc–Si": 2.58}, "neighbours": {"Sc1": "6 Si at 2.77 to 2.94 Å, 5 Re at 2.84 to 3.31 Å and 4 Sc at 3.25 to 3.55 Å", "Sc2": "6 Si at 2.58 to 2.83 Å, 3 Re (1 at 2.96, 1 at 3.00 and 1 at 3.22 Å) and 4 Sc at 3.25 to 3.51 Å [1 more Si at 3.42 Å]", "Sc3": "8 Si at 2.79 to 3.06 Å, 4 Re at 2.96 to 3.50 Å and 5 Sc at 3.28 to 3.55 Å", "Re1": "5 Si at 2.43 to 2.56 Å, 6 Sc at 3.00 to 3.29 Å and 1 Re at 3.03 Å", "Re2": "6 Si at 2.45 to 2.70 Å, 2 Re at 2.77 Å and 5 Sc at 2.84 to 3.36 Å", "Si1 and Si2": "2 Re at 2.43 to 2.50 Å, 2 Si (1 at 2.50 and 1 at 2.85 Å) and 6 Sc at 2.73 to 2.94 Å", "Si3": "4 Re at 2.43 to 2.65 Å, 1 Si at 2.45 Å and 4 Sc at 2.71 to 2.87 Å", "Si4": "3 Re (1 at 2.45, 1 at 2.47 and 1 at 2.55 Å), 2 Si at 2.45 and 2.48 Å and 4 Sc at 2.58 to 2.85 Å", "Si5": "2 Si at 2.48 and 2.95 Å, 2 Re at 2.50 and 2.70 Å and 6 Sc at 2.77 to 3.06 Å"}, "lowest_mixture_of_other_formulas": [{"formula": "Sc2Re3Si4", "space_group": "P4_12_12", "share_of_atoms": 0.5, "formation_energy_eV_per_atom": -0.667, "structure_is_from": "the Materials Project"}, {"formula": "ScSi", "space_group": "Cmcm", "share_of_atoms": 0.333, "formation_energy_eV_per_atom": -0.87, "structure_is_from": "the Materials Project"}, {"formula": "ScReSi", "space_group": "Pnma", "share_of_atoms": 0.167, "formation_energy_eV_per_atom": -0.695, "structure_is_from": "Alexandria"}], "energy_above_that_mixture_meV_per_atom": -15}, "notes_on_the_results": {"notes": ["The relaxed crystal is itself among the listed phases, one from the Materials Project, and the Materials Project or the COD lists a sample in its space group.", "No lower state came from starting with parallel or opposed spins."]}, "run_times": {"relaxation_and_ground_state": ["The learned potential PET-MAD, first guess at the structure, which DFT may not use (36 atoms): 20 s on 4 vCPUs (AMD EPYC).", "Our DFT code, r²SCAN single point, 12 runs: from 13 s (36 atoms, 80 k-points, light settings) to 1.9 min (72 atoms, 40 k-points, spin-polarised, light settings) on 16 vCPUs (AMD EPYC), summing to 7.2 min.", "Our DFT code, r²SCAN relaxation (36 atoms, 81 k-points, 9 steps): 77 s on 16 vCPUs (AMD EPYC).", "Our DFT code, r²SCAN single point with band energies (36 atoms, 80 k-points, bands at 131 k-points): 56 s on 16 vCPUs (AMD EPYC).", "Our DFT code, r²SCAN single point with density of states (36 atoms, 54 k-points, 432-point k-mesh for the density of states): 33 s on 16 vCPUs (AMD EPYC).", "Our DFT code, r²SCAN+SOC single point with density of states (36 atoms, 54 k-points, 432-point k-mesh for the density of states): 2.8 min on 16 vCPUs (AMD EPYC).", "Together these used 3.4 vCPU-hours."]}}